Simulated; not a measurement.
{"title": "A matched pair for the selective deposition of Ru: Ru(EtCp)₂, with BuSH as the inhibitor, on Ru(0001) and on crystalline HfO₂", "precursor": "Ru(EtCp)₂ [bis(ethylcyclopentadienyl)ruthenium]", "inhibitor": "BuSH [butanethiol]", "co-reactant": "H₂ [hydrogen]", "series": ["Selective deposition: Ru(EtCp)₂ [bis(ethylcyclopentadienyl)ruthenium], after BuSH [butanethiol], on two surfaces. The first is bare Ru(0001), and the second is each member in turn"], "method": "Plane-wave PAW DFT, on periodic slabs. Learned potentials quenched any glass and proposed the poses and paths, and r²SCAN+rVV10 refined the lowest, so it gives the structures, bond lengths and charges. The other functionals' energies are single points on those structures, with hybrids only where the slab has a gap. A lower pose or path may exist, and only a few sorts of first reaction were searched. On a layer those were up to three sorts at what is left of the surface, and one attack on the inhibitor.", "known_errors": "Such calculations failed our test of whether they predict a measured selectivity. A kinetic rule, which we fixed beforehand, turned their energies into a call of growth on one surface, on the other, or with no selectivity. It was right for 22 of 50 published cases (44%), where always saying “no selectivity” is right for 25. Of the 25 selective cases it got 6 and had 3 backwards, and it called 9 of the other 25 selective. Where all the functionals agreed it was right for 19 of 38. On 24 further cases it got 11, as does that same guess. This tests the slabs, the energies and that rule together, and says nothing of any one energy's accuracy. The simpler comparisons of rates that are given here weren't tested themselves, and neither they nor the methods' agreement should be read as a forecast of whether or where a film grows. Each surface is one small, ideal patch, which is taken to stay as it is. A rate is that of the most reactive site that was found, however scarce, so a face with few such sites can seem as reactive as one with many. Steps, grain boundaries, dirt, later reactions, the precursor's decomposition in the gas and the growth of nuclei are left out, so a ratio of first steps' rates isn't a film's selectivity. This method's transition states missed our check against measurements: r²SCAN+rVV10 put 18 of 19, mostly of small molecules on silicon and metals, lower against the gas than experiments do, and was off by 0.38 eV on average (76% of their mean size, or 3.7 decades in a rate at 250 °C), and rev-vdW-DF2 by 0.30 eV (59%). A second check judged r²SCAN+rVV10's mean errors by pass marks that we fixed beforehand. Its measurements are mostly of small molecules, and its desorptions mostly of weakly bound ones, near 200 K. The 55 free-energy barriers to desorption from metals were 22% off, mostly too high, which passes, but is no better than guessing one value for all (rev-vdW-DF2 was 30% off, mostly too low, and misses). Without Au and Ag r²SCAN+rVV10's error is 32%, which would miss. The 31 on bare oxides and graphite were 18% off, which passes (rev-vdW-DF2 was 29% off, and misses). The 20 prefactors of desorption were 1.5 decades off, mostly too high, which only just passes, but is no better than guessing one value for all. The 16 free-energy barriers to a first reaction on metals were 26% off, mostly too low, which misses (rev-vdW-DF2 was 26% off, mostly too low, and misses). The 14 free-energy barriers to a layer's decomposition on metals were 51% off, mostly too high, which misses, and is no better than guessing one value for all (rev-vdW-DF2 was 50% off, and misses). The worst was four times too high, in a perfect layer that left its fragments no free site, and 3 more layers gave no value. The 10 chances that a precursor reacts at a collision were 4.2 decades off, too high in 8, which misses, and is no better than guessing one value for all (rev-vdW-DF2 was 4.0 decades off, too high in 8, and misses). About half of those references are our estimates from the dose that saturates a face, whereas the calculation is for its best site. The 12 chances that H₂ or CH₄ reacts at a collision with a metal were 1.6 decades off, too high in 12, which passes (rev-vdW-DF2 was 1.0 decades off, too high in 10, and passes). The 43 full layers' densities were 27% off, which misses. On metals the outcome was right for 42 of 43 molecules that react on heating, and 18 of 27 that leave whole, which misses. Another 5 of its slowest cases hadn't ended. No rate was checked for a precursor of Mo, Ru or Hf, on a native oxide, or for any precursor on a layer.", "definitions": "Energies are electronic ones, in eV, with no zero-point term. A binding energy, a top and a reaction energy count from the surface and the molecule apart, and are negative where they lie lower. A reaction's top is its highest saddle, or what stands in for one, and its products may lie higher still. Its barrier is that top above the whole molecule's bound state, as it's given. No barrier was searched between that state and the gas or a path's start, so the desorption barrier is taken as the binding's size. A reaction's values are those of the site where its path was followed, and its product may lie lower at another. A table of the fastest reaction's rates takes each method's own fastest at each temperature. But on a layer each reaction's way in from the gas was followed too, and gives the top where it's the harder step. A layer's loss counts from the intact layer, with any co-reactant apart. It's that of one of the better-held molecules, so a weaker one may go sooner, and the last ones later. A method that has no value for it is given r²SCAN+rVV10's in the fates. Those and the uptakes are a freshly dosed layer's, before any co-reactant. A star marks what is bound to the surface, and ·H a molecule or ligand that has taken up a hydrogen.", "rates": {"about": "Rates are by transition-state theory, from each named method's energies on r²SCAN+rVV10's structures, with a value for each temperature. The spread is the range of the methods' logarithms. rev-vdW-DF2 and optB88-vdW are close kin, so their agreement shows little. Gases are ideal, with their translation, rigid rotation, symmetry number and spin. Calculated vibrations are r²SCAN+rVV10's harmonic ones, of the whole molecule and of the surface's light atoms that it engages. A small imaginary one counts as real, and any under 50 cm⁻¹ is raised to that. Estimated vibrations come from a rule of ours, which turns a gas's rigid motions into soft vibrations and is fitted to calculated ones, so their prefactors are only typical ones. On 919 calculated states, most of them outside that fit, it misses the free energy's thermal part by 12% on average (about 13-fold in a rate at 280 °C), and by far more with bulky ligands, so it's shifted to match a like calculated state where there is one. For a bulky precursor that is bonded or reacting on an insulator's layer, that shift instead comes from fits of ours to how tightly its structure is held, made on about 4,000 calculated states. With each face left out in turn, they miss those states' thermal part by 5% on average (about threefold in a rate at 250 °C). They're less sure in the most crowded states, and at a top that is no saddle. On a conductor's layer the same fits are used, and are less sure, since they were made on insulators. They're corrected there by half of their mean miss on the clean face, for that precursor or else for others. Every site is taken to cover 0.2 nm², to match the calculated one, to ignore its neighbours and to trap each molecule that strikes it while it's empty. Desorption follows from that by detailed balance. “At once” marks a constant over kT/h, about 10¹³ s⁻¹, where this theory fails and no spread is given. A reaction's rate is how fast an unreacted site is converted for good, if that were its only reaction. A product can fall back until its by-product leaves, or until a further step uses it up, which is assumed to take a second. Only the time that a site spends unreacted is counted, so a rate can exceed that step's. A layer's group that leaves as a molecule counts as lost only once it's in the gas. An H atom that splits off an arriving molecule on a metal is assumed not to return. The rate includes the wait for a molecule, so it can't exceed the collisions, and methods that all reach that limit may still differ on the barrier. Tunnelling, other conformers and a weakly bound molecule's free gliding are left out, so the spread isn't the whole error. These are single steps on an ideal face, and not rates of growth.", "celsius": [150, 250, 350], "pressures_Pa": {"precursor": 10, "inhibitor": 100, "co-reactant": 100}}, "surfaces": {"Ru(0001)": {"is": "bare Ru(0001)", "work_function_eV": {"r²SCAN+rVV10": 5.15}}, "crystalline HfO₂": {"is": "hydroxylated monoclinic HfO₂(-111), with 2.3 terminal OH and 2.3 bridging OH per nm²", "note": "A terminal OH can lean over to bridge two Hf at almost no change of energy, so an adsorbate can move it. On the like face of ZrO₂ every OH is bridging.", "slab's_band_edges_from_the_vacuum_eV": {"r²SCAN+rVV10": {"highest_filled": -7.01, "lowest_empty": -2.15}, "HSE06-D3(BJ)": {"highest_filled": -7.74, "lowest_empty": -1.76}}}}, "precursor_on_the_clean_surfaces": {"Ru(0001)": {"cell": "1.01 nm², 64 atoms before the gas, 3×3 k-points and 510 eV", "doubts": ["Some of these results are doubtful; see the notes after them."], "whole_molecule": {"held_by": "3 bonds between its Ru and the face's Ru and 5 bonds between its C and the face's Ru", "shortest_distances_Å": {"its Ru to the face's Ru": 2.56, "its C to the face's Ru": 2.14}, "its_most_stretched_bond": "Ru–C, by 114%", "bader_charge_of_the_bound_molecule_e": -0.38, "binding_energy_eV": {"r²SCAN+rVV10": -3.15, "rev-vdW-DF2": -2.7, "optB88-vdW": -2.62, "spread": "0.53 eV (17%)"}, "vibrations": "calculated", "desorption": {"log10_prefactor_per_second_at_250_C": 18.1, "log10_rate_constant_per_second": {"r²SCAN+rVV10": [-20.3, -13.0, -8.0], "rev-vdW-DF2": [-15.0, -8.6, -4.3], "optB88-vdW": [-14.0, -7.9, -3.7], "spread": [6.3, 5.1, 4.3]}}}, "fastest_reaction_by_r²SCAN+rVV10_at_250_C": {"equation": "Ru(EtCp)₂ → C₁₄H₁₇Ru* + H*, by C–H scission", "doubts": ["Its top is the highest structure on the lowest way through all that DFT's search calculated, and may be no true saddle.", "Some of these results are doubtful; see the notes after them."], "sort": "scission of one of its C–H bonds", "lengths_at_its_top_Å": {"C–H, parting": 1.44}, "bader_charge_of_the_gas's_atoms_at_its_end_e": -0.59, "reaction_energy_eV": {"r²SCAN+rVV10": -3.94, "rev-vdW-DF2": -3.44, "optB88-vdW": -3.31, "spread": "0.63 eV (16%)"}, "vibrations": "calculated", "log10_prefactor_per_second_at_250_C": 13.0, "notes_on_the_results": {"doubts": ["An approximate top stands in for its transition state, so its rate is rough.", "On its path the molecule comes near its periodic image, so the values include that contact."]}}, "other_reactions": [{"equation": "Ru(EtCp)₂ → Ru(EtCp)* + EtCp*", "no_result": "DFT followed it, but its top, its product or its rate was unsound, so its values are left out. As calculated it wasn't clearly faster than those that are given, though it might be."}], "notes_on_the_results": {"doubts": ["The bound molecule comes within 2.3 Å of its periodic image, so its energy includes that contact.", "The bound molecule has a bond far longer than in the gas (Ru–C, by 114%), so it's only loosely called whole. Its binding, and the barriers that count from it, are those of a molecule that has already opened or partly come apart."]}}, "crystalline HfO₂": {"cell": "1.31 nm², 126 atoms before the gas, 1×1 k-points and 540 eV", "whole_molecule": {"held_by": "1 bond between its C and the face's Hf", "shortest_distances_Å": {"its C to the face's Hf": 2.87}, "bader_charge_of_the_bound_molecule_e": 0.04, "binding_energy_eV": {"r²SCAN+rVV10": -1.15, "rev-vdW-DF2": -0.87, "optB88-vdW": -1.16, "HSE06-D3(BJ)": -1.29, "ωB97M-V": -1.2, "spread": "0.42 eV (37%)"}, "vibrations": "calculated", "desorption": {"log10_prefactor_per_second_at_250_C": 17.8, "log10_rate_constant_per_second": {"r²SCAN+rVV10": [5.4, 7.8, 9.4], "rev-vdW-DF2": [8.7, 10.5, 11.6], "optB88-vdW": [5.2, 7.6, 9.2], "HSE06-D3(BJ)": [3.7, 6.4, 8.2], "ωB97M-V": [4.7, 7.2, 8.9], "spread": [5.0, 4.1, 3.4]}}}, "fastest_reaction_by_r²SCAN+rVV10_at_250_C": {"equation": "O–H* + Ru(EtCp)₂ → O–Ru(EtCp)* + EtCpH", "doubts": ["Its rate, and any one energy for its whole equation, let the by-product leave as the product takes its settled form, which has more bonds to the face. No barrier to that was searched for, so the rate is an upper limit."], "sort": "exchange of its EtCp with the face's O–H", "lengths_at_its_top_Å": {"O–H, parting": 1.29, "H–C, forming": 1.32, "Ru–O, forming": 2.1}, "vibrations": "calculated", "log10_prefactor_per_second_at_250_C": 12.7}, "other_reactions": [{"equation": "Ru(EtCp)₂ → Ru(EtCp)* + EtCp*", "doubts": ["Some of these results are doubtful; see the notes after them."], "r²SCAN+rVV10": {"reaction_energy_eV": 0.63}, "notes_on_the_results": {"doubts": ["At 250 °C its product mostly falls back.", "Its reaction energy is that of a lower form of the product, to which no way was calculated."]}}]}}, "inhibitor_on_the_clean_surfaces": {"Ru(0001)": {"cell": "1.01 nm², 64 atoms before the gas, 3×3 k-points and 510 eV", "whole_molecule": {"held_by": "2 bonds between its S and the face's Ru", "shortest_distances_Å": {"its S to the face's Ru": 2.3}, "bader_charge_of_the_bound_molecule_e": -0.01, "binding_energy_eV": {"r²SCAN+rVV10": -2.08, "rev-vdW-DF2": -1.77, "optB88-vdW": -1.71, "spread": "0.37 eV (18%)"}, "vibrations": "calculated", "desorption": {"log10_prefactor_per_second_at_250_C": 18.3, "log10_rate_constant_per_second": {"r²SCAN+rVV10": [-5.8, -1.2, 1.9], "rev-vdW-DF2": [-2.1, 1.8], "optB88-vdW": [-1.4, 2.4, 4.9]}}}, "fastest_reaction_by_r²SCAN+rVV10_at_250_C": {"equation": "BuSH → SBu* + H*, by S–H scission", "sort": "scission of its S–H bond", "lengths_at_its_top_Å": {"S–H, parting": 1.4}, "bader_charge_of_the_gas's_atoms_at_its_end_e": -0.54, "reaction_energy_eV": {"r²SCAN+rVV10": -3.55, "rev-vdW-DF2": -3.14, "optB88-vdW": -3.02, "spread": "0.53 eV (15%)"}, "vibrations": "calculated", "log10_prefactor_per_second_at_250_C": 12.3}, "other_reactions": [{"equation": "BuSH → C₄H₉S* + H*, by C–H scission", "doubts": ["Some of these results are doubtful; see the notes after them."], "r²SCAN+rVV10": {"reaction_energy_eV": -2.51}, "notes_on_the_results": {"doubts": ["Its reaction energy is that of a lower form of the product, to which no way was calculated."]}}]}, "crystalline HfO₂": {"cell": "1.31 nm², 126 atoms before the gas, 1×1 k-points and 540 eV", "whole_molecule": {"held_by": "1 bond between its S and the face's Hf and 1 hydrogen bond between its H and the face's O", "shortest_distances_Å": {"its S to the face's Hf": 2.85, "its H to the face's O": 1.86}, "bader_charge_of_the_bound_molecule_e": 0.04, "binding_energy_eV": {"r²SCAN+rVV10": -1.26, "rev-vdW-DF2": -1.06, "optB88-vdW": -1.25, "HSE06-D3(BJ)": -1.35, "ωB97M-V": -1.27, "spread": "0.29 eV (23%)"}, "vibrations": "calculated", "desorption": {"log10_prefactor_per_second_at_250_C": 18.0, "log10_rate_constant_per_second": {"r²SCAN+rVV10": [4.2, 6.9, 8.6], "rev-vdW-DF2": [6.5, 8.7, 10.2], "optB88-vdW": [4.2, 6.9, 8.6], "HSE06-D3(BJ)": [3.0, 5.9, 7.8], "ωB97M-V": [4.1, 6.8, 8.5], "spread": [3.5, 2.8, 2.4]}}}, "fastest_reaction_by_r²SCAN+rVV10_at_250_C": {"equation": "OH* + BuSH → SBu* + H₂O (one of its paths)", "sort": "condensation of its S–H with the face's O–H group", "lengths_at_its_top_Å": {"S–H, parting": 1.61, "H–O, forming": 1.26, "Hf–S, forming": 3.74}, "desorption_barrier_of_the_by_product_eV": {"r²SCAN+rVV10": 0.71, "rev-vdW-DF2": 0.65, "optB88-vdW": 0.69, "HSE06-D3(BJ)": 0.7, "ωB97M-V": 0.65, "spread": "0.06 eV (8%)"}, "vibrations": "calculated", "log10_prefactor_per_second_at_250_C": 12.7}, "other_reactions": [{"equation": "BuSH → SBu* + H*, by S–H scission", "r²SCAN+rVV10": {"reaction_energy_eV": -1.22}, "notes_on_the_results": {"doubts": ["At 250 °C its product mostly falls back."]}}, {"equation": "OH* + BuSH → SBu* + H₂O (one of its paths)", "notes_on_the_results": {"doubts": ["A path with a saddle 0.25 eV lower was passed over, for its poorer product or its other stages."]}}]}}, "inhibitor_layers": {"Ru(0001)": {"form": "a layer of C₄H₉S from BuSH, held by S–Ru bonds (BuSH → C₄H₉S* + ½ H₂)", "molecules_in_the_cell": 9, "molecules_per_nm2": 5.7, "height_Å": 7.7, "bonds_to_the_face": {"S–Ru": {"for_each_molecule": 2.8, "mean_Å": 2.37}}, "share_of_the_face_hidden_from_above": 0.99, "widest_opening_from_above_Å": 0.2, "widest_opening_with_one_missing_Å": 2.3, "energy_of_adding_the_first_eV": {"r²SCAN+rVV10": -2.93, "rev-vdW-DF2": -2.64, "optB88-vdW": -2.6, "spread": "0.33 eV (11%)"}, "loss_by_heat": {"equation": "C₄H₉S* → C₄H₉* + S*", "doubts": ["Some of these results are doubtful; see the notes after them."], "reaction_energy_eV": {"r²SCAN+rVV10": 0.16, "rev-vdW-DF2": 0.11, "optB88-vdW": 0.09, "spread": "0.07 eV (44%)"}, "vibrations": "calculated and estimated", "log10_rate_of_crossing_its_top_per_molecule_per_second": {"r²SCAN+rVV10": [4.7, 6.3, 7.4], "rev-vdW-DF2": [5.4, 6.8, 7.8], "optB88-vdW": [5.0, 6.5, 7.6], "spread": [0.7, 0.5, 0.4]}, "notes_on_the_results": {"doubts": ["By r²SCAN+rVV10 at 250 °C its product mostly falls back, so its rate of crossing is an upper limit on its decomposing by this path.", "In C₄H₉S* → C₄H₉* + S* nothing was followed to the gas. Its products were reached by no joined path, and may still lie far above their lowest places. So the molecule may decompose nearly as fast as it crosses that top.", "Its reaction energy is that of a lower form of the product, to which no way was calculated.", "The layer is crowded, in that its weakest molecule gains 1.0 eV less than a lone one in r²SCAN+rVV10. Any one molecule's loss can relieve that, so a fast loss may only thin the layer.", "Some states of C₄H₉S* → C₄H₈ + SH* were found at another of the layer's molecules than its first path, so the atoms that are listed for those may be a bystander's."]}}, "loss_by_H₂": {"equation": "C₄H₉S* + H₂ → BuSH + H*", "doubts": ["Some of these results are doubtful; see the notes after them."], "note": "In r²SCAN+rVV10 its top is crossed far faster than this, and the rate is set by the escape of what leaves.", "reaction_energy_with_the_by_product_adsorbed_eV": {"r²SCAN+rVV10": 0.46, "rev-vdW-DF2": 0.58, "optB88-vdW": 0.65, "spread": "0.19 eV (41%)"}, "reaction_energy_with_the_by_product_in_the_gas_eV": {"r²SCAN+rVV10": 1.57, "rev-vdW-DF2": 1.49, "optB88-vdW": 1.74, "spread": "0.25 eV (16%)"}, "vibrations": "calculated", "log10_rate_per_molecule_per_second": {"r²SCAN+rVV10": [-9.5, -5.2, -2.9], "rev-vdW-DF2": [-7.8, -2.4], "optB88-vdW": [-10.8, -6.9, -4.3]}, "notes_on_the_results": {"doubts": ["Another proposed path, which might be lower, came to nothing in DFT.", "A stretch of its way has no located saddle, and a higher one may lie there.", "Its saddle is very loose, or another motion's.", "This is of H₂'s binding. No bound state of the whole molecule was found.", "The layer is crowded, in that its weakest molecule gains 1.0 eV less than a lone one in r²SCAN+rVV10. Any one molecule's loss can relieve that, so a fast loss may only thin the layer."]}}}, "crystalline HfO₂": {"form": "a layer of C₄H₉S from BuSH, held by S–Hf bonds, in place of some of the face's OH (BuSH + OH* → C₄H₉S* + H₂O)", "molecules_in_the_cell": 5, "molecules_per_nm2": 3.8, "height_Å": 4.6, "bonds_to_the_face": {"S–Hf": {"for_each_molecule": 1.8, "mean_Å": 2.67}}, "share_of_the_face_hidden_from_above": 0.94, "widest_opening_from_above_Å": 2.1, "widest_opening_with_one_missing_Å": 2.8, "face's_protons_left_in_the_cell": {"O–H": 1}, "energy_of_adding_the_first_eV": {"r²SCAN+rVV10": -0.35, "rev-vdW-DF2": -0.24, "optB88-vdW": -0.33, "HSE06-D3(BJ)": -0.62, "ωB97M-V": -0.41, "spread": "0.38 eV (109%)"}, "loss_by_heat": {"equation": "C₄H₉S* + H* → BuSH", "doubts": ["Some of these results are doubtful; see the notes after them."], "note": "In r²SCAN+rVV10 its top is crossed far faster than this, and the rate is set by the escape of what leaves.", "reaction_energy_with_the_by_product_adsorbed_eV": {"r²SCAN+rVV10": 0.66, "rev-vdW-DF2": 0.55, "optB88-vdW": 0.52, "HSE06-D3(BJ)": 0.73, "ωB97M-V": 0.67, "spread": "0.21 eV (32%)"}, "reaction_energy_with_the_by_product_in_the_gas_eV": {"r²SCAN+rVV10": 1.94, "rev-vdW-DF2": 1.71, "optB88-vdW": 1.94, "HSE06-D3(BJ)": 2.13, "ωB97M-V": 2.07, "spread": "0.42 eV (22%)"}, "vibrations": "calculated", "log10_rate_per_molecule_per_second": {"r²SCAN+rVV10": [-3.0, 1.1, 3.8], "rev-vdW-DF2": [-0.2, 3.4, 5.8], "optB88-vdW": [-2.9, 1.2, 3.9], "HSE06-D3(BJ)": [-5.3, -0.7, 2.3], "ωB97M-V": [-4.6, -0.2, 2.8], "spread": [5.1, 4.1, 3.5]}, "notes_on_the_results": {"doubts": ["Its saddle is very loose, or another motion's.", "The step C₄H₉S* + H* → BuSH uses up a cell's 1 remaining acidic H, so by itself it can take at most 1 of its 5 molecules, and only thins the layer.", "The layer is crowded, in that its weakest molecule gains 0.5 eV less than a lone one in r²SCAN+rVV10. Any one molecule's loss can relieve that, so a fast loss may only thin the layer."]}}, "notes_on_the_results": {"doubts": ["At 200 °C, with the inhibitor at 100 Pa and what it gives off at 0.1 Pa, this layer's free energy is about 0.3 eV a cell above that of a layer of 3 molecules, by r²SCAN+rVV10 and a lone molecule's thermal terms. So it would fill only with more of the inhibitor, or less of that gas."]}}}, "precursor_on_a_full_layer": {"Ru(0001)": {"note": "These take the layer as given, though r²SCAN+rVV10 doesn't show it to stay at 150 or 250 or 350 °C.", "cell": "1.57 nm², with 226 atoms in the slab and its layer, 2×2 k-points and a cutoff of 510 eV", "not_searched": ["The clean face's reaction Ru(EtCp)₂ → Ru(EtCp)* + EtCp* wasn't searched here."], "whole_molecule": {"held_by": "no bond or hydrogen bond, going by distances", "shortest_distances_Å": {"its H to an inhibitor's H": 2.16}, "height_of_its_Ru_above_the_undisturbed_layer's_highest_heavy_atom_Å": 3.6, "bader_charge_of_the_bound_molecule_e": 0.01, "binding_energy_eV": {"r²SCAN+rVV10": -0.57, "rev-vdW-DF2": -0.49, "optB88-vdW": -0.75, "spread": "0.26 eV (46%)"}, "vibrations": "estimated", "desorption": {"log10_rate_constant_per_second": {"r²SCAN+rVV10": [12.7, "at once", "at once"], "rev-vdW-DF2": ["at once", "at once", "at once"], "optB88-vdW": [10.7, 12.1, 13.1]}}}}, "crystalline HfO₂": {"note": "These take the layer as given, though r²SCAN+rVV10 doesn't show it to stay at 250 or 350 °C.", "cell": "1.31 nm², with 186 atoms in the slab and its layer, 1×1 k-points and a cutoff of 540 eV", "not_searched": ["The clean face's reaction Ru(EtCp)₂ → Ru(EtCp)* + EtCp* wasn't searched here."], "whole_molecule": {"held_by": "no bond or hydrogen bond, going by distances", "shortest_distances_Å": {"its H to an inhibitor's H": 2.14}, "height_of_its_Ru_above_the_undisturbed_layer's_highest_heavy_atom_Å": 0.5, "bader_charge_of_the_bound_molecule_e": 0.01, "binding_energy_eV": {"r²SCAN+rVV10": -0.69, "rev-vdW-DF2": -0.61, "optB88-vdW": -0.93, "HSE06-D3(BJ)": -0.73, "ωB97M-V": -0.84, "spread": "0.32 eV (46%)"}, "vibrations": "estimated", "desorption": {"log10_prefactor_per_second_at_250_C": 18.2, "log10_rate_constant_per_second": {"r²SCAN+rVV10": [11.3, 12.7, "at once"], "rev-vdW-DF2": [12.3, "at once", "at once"], "optB88-vdW": [8.5, 10.4, 11.6], "HSE06-D3(BJ)": [10.9, 12.3, "at once"], "ωB97M-V": [9.6, 11.2, 12.3], "spread": [3.8, null, null]}}}}}, "comparison": {"about": "These are calculated steps on ideal slabs, and no forecast of whether or where a film grows, even where the methods agree. A rule that we built on such steps called 22 of 50 published cases of selective deposition rightly (44%), where always saying “no selectivity” gets 25. What follows comes from the same states as the rates above. The precursor's uptake is how often an empty site gains it for at least a second. Where the bound molecule stays that long, every collision is assumed to count, less any that a calculated saddle before that state turns back. Otherwise it's the collisions times the chance of its likeliest reaction that leaves its central atom there. It has a range where a product can fall back or carry that atom off, or where the whole molecule, if it ignored its neighbours, would fill most sites but leaves within a second, as the further step that uses that state up takes a second or no time. Where r²SCAN+rVV10 has a by-product leave within that second, its calculated exit is the further step, and gives no range. By our own criterion the inhibitor stays where a lone molecule takes the layer's form within 100 s at 100 Pa, and then can't return to the gas within a second. A form that loses an H to a metal, or an acidic one to a bare metallic nitride's N or a metal's adsorbed O (whose hop to the metal is assumed), stays instead unless it's over 0.2 eV uphill in free energy, with that H adsorbed or gone as H₂ at 0.1 Pa, and always where we lack the H's energy. The layer is then taken to be complete, unless heat removes one of its molecules, or takes one over the top of a scission on a metal (other than a β hydrogen's), within a second, which may only thin it, and the precursor then has no rate. Nor has it where a form that wouldn't last crosses such a top, or loses one of two fragments other than H, sooner than it returns to the gas. Otherwise, where no form stays the surface is taken to be clean, though a few molecules may still break there, and where only another form does, whose layer wasn't calculated, the precursor has no rate. A layer is full by our own cut-off on what a further molecule gains, and a missing molecule's site is as it was before the inhibitor came. Further bonds, cross-links and reactions of a molecule's leftover ligands are left out, and only a few sorts of loss were searched. A form that has given off a by-product is assumed not to return, though on a hydroxylated oxide it might, by taking a neighbouring OH's proton.", "the_inhibitor's_fate": {"Ru(0001)": {"r²SCAN+rVV10": ["thins or decomposes", "thins or decomposes", "thins or decomposes"], "rev-vdW-DF2": ["thins or decomposes", "thins or decomposes", "thins or decomposes"], "optB88-vdW": ["thins or decomposes", "thins or decomposes", "thins or decomposes"]}, "crystalline HfO₂": {"r²SCAN+rVV10": ["stays but may not fill its layer", "is thinned by heat", "is thinned by heat"], "rev-vdW-DF2": ["stays but may not fill its layer", "is thinned by heat", "is thinned by heat"], "optB88-vdW": ["stays", "is thinned by heat", "is thinned by heat"], "HSE06-D3(BJ)": ["stays", "stays", "is thinned by heat"], "ωB97M-V": ["stays but may not fill its layer", "stays", "is thinned by heat"]}}, "log10_of_the_precursor's_uptake_on_Ru(0001)_over_that_on_crystalline HfO₂": {"without the inhibitor": {"r²SCAN+rVV10": [15.6, 13.6, 12.2], "rev-vdW-DF2": [18.0, 15.5, 13.8], "optB88-vdW": [13.4, 11.9, 10.8], "spread": [4.6, 3.6, 3.0]}}, "at_250_C": {"the inhibitor": "By r²SCAN+rVV10, on Ru(0001) the inhibitor thins or decomposes, and on crystalline HfO₂ it is thinned by heat. On Ru(0001) heat breaks up a better-held molecule of the layer in very roughly 10^-6 s (C₄H₉S* → C₄H₉* + S*, +0.2 eV), though its fragments may rejoin. What that leaves can differ from the calculated gap. On crystalline HfO₂ heat removes a better-held molecule of the layer in very roughly 10^-1 s (C₄H₉S* + H* → BuSH, +1.9 eV), but that uses up the acidic H, and so only thins it. What that leaves can differ from the calculated gap. By HSE06-D3(BJ) and ωB97M-V, on crystalline HfO₂ it stays.", "without the inhibitor": "By r²SCAN+rVV10, on Ru(0001) the precursor binds by 3.2 eV and stays, and is assumed to be taken up at every collision, which is an upper limit, as any barrier on its way in is left out. On Ru(0001) its bound state already has a bond far longer than in the gas, and so is partly reacted. On crystalline HfO₂ the precursor is taken up by reacting (O–H* + Ru(EtCp)₂ → O–Ru(EtCp)* + EtCpH), at about 10^-9 s⁻¹. On crystalline HfO₂ part of that reaction's way has no calculated top, so the rate may be too high. Its calculated uptake is at least tenfold faster on Ru(0001) by all 3 methods."}}, "run_times": {"about": "Measured hours of all the calculations that this pair draws on, most of which other records share. A card is a GPU.", "programs": ["dft", "dft", "PET-MAD-S 1.6.0", "dft-python", "simple-dftd3 1.7"], "r²SCAN+rVV10": {"core_hours": 3046.63, "card_hours": 0.26}, "rev-vdW-DF2": {"core_hours": 263.39}, "optB88-vdW": {"core_hours": 315.3}, "HSE06-D3(BJ)": {"core_hours": 343.53}, "ωB97M-V": {"core_hours": 1178.55, "card_hours": 0.01}, "searches, and other runs": {"core_hours": 1298.84, "card_hours": 0.41}}}